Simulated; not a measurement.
{"material": "amorphous SiO₂/largely crystalline HfO₂ with an oxide layer of 75% Pr and 25% Zr", "family": "dipole layers between amorphous silica and largely crystalline hafnia", "design": {"dopant": "Zr", "codopant": "Pr", "share": 75}, "added_cations_1e14_per_cm2": {"Pr": 5.44, "Zr": 1.81}, "method": "Learned potentials made this structure. NEP89 quenched the two films, and PET-MAD relaxed them, and then, with every mass set to 25 u, melted the middle of the stack at 5000 K, held it at 3200 K for 4.5 ps, cooled it to 1400 K in 9 ps and then to 100 K, and relaxed it. r²SCAN in our DFT code at 500 eV (PAW, Γ point, dipole correction) then relaxed it for up to 12 steps, towards 0.12 eV/Å. Atoms tagged 0 stayed where the potentials put them, and those tagged 2 moved as one body. The undoped stacks' and crystalline oxides' values were calculated beforehand in our DFT code, with the same PAW files. A threshold shift is the vacuum step of a blank, which is the same stack with a layer of HfO₂, less this stack's. The learned potential is poor for open 4f shells, so it melted La in place of Pr, and only the DFT relaxation tells the two apart. There Pr is trivalent, with its 4f electrons held in the core, so their levels are left out of the gap.", "check_against_measurements": "This method missed its check: for six elements, differences between mean shifts were 0.32 V off, where 0.25 was allowed and predicting no change gives 0.44. That supports a large change's direction, and not its size. The other quantities are unchecked. No measured shift was compared for Pr. No measured shift was compared for Zr.", "limits": "There is no silicon channel, gate metal or fixed charge, and the layer was put at the interface by hand. The potentials have no explicit long-range electrostatics. PET-MAD's energies favour large dipoles more than r²SCAN's do, so it probably exaggerates differences between layers. The slab's free faces can set its gap. The melt's height is fixed by an assumed volume for each oxide, which the added thickness mostly repeats.", "note": "This is one small glass. Its step scatters from glass to glass by 0.6 to 1.2 V, depending on the layer, so only the mean of many is a prediction. A state's shares are as our DFT code divides it among the atoms, and another division would give other shares.", "caution": "Some of these results are doubtful; see the notes after them.", "zero_of_the_shifts": "The blank only adds HfO₂ to HfO₂, which should shift nothing, yet its vacuum step lies 0.26 ± 0.05 V from that of the stack with no layer, for an unknown cause. So the zero of these shifts is unsure by about that much, and those from the blank were mostly more negative than the measured ones.", "threshold_shift_of_all_cells_V": {"mean": -0.411, "standard_error": 0.062, "cells": 128, "mean_from_the_stack_with_no_layer": -0.146}, "r2SCAN": {"vacuum_step_hafnia_less_silica_eV": -1.234, "slab_gap_eV": 3.978, "highest_filled_state_shares": {"Si": 0.0, "O": 0.95, "Hf": 0.04, "Pr": 0.01, "Zr": 0.0}, "lowest_empty_state_shares": {"Si": 0.0, "O": 0.39, "Hf": 0.61, "Pr": 0.0, "Zr": 0.0}, "threshold_shift_V": -0.632, "largest_force_left_eV_per_angstrom": 0.043, "dopants": {"Pr": {"effective_coordination_number": 5.7, "oxygen_bond_angstrom": 2.45, "share_of_its_oxygens_on_Si": 0.35, "share_of_its_oxygens_on_Hf": 0.58}, "Zr": {"effective_coordination_number": 5.85, "oxygen_bond_angstrom": 2.103, "share_of_its_oxygens_on_Si": 0.38, "share_of_its_oxygens_on_Hf": 0.46}}, "Si_O_Si_bridges": 44, "oxygens_on_one_Si": 8, "O_O_bonds": 0}, "structure_from_the_learned_potentials": {"cell_angstrom": [10.5, 10.5, 29.0], "elements": "Si O O O O Si O Si O O O O O O O O Si O O O O Si Si O Si Si Si Si O O O O O O O O O Si O O O Si Si O O O Si O Si Si Si Si O O Si O O O O O O O Si Si O O Si Si O Si O O O O O O O Hf O O O O O O Hf Hf Hf Hf Hf Hf Hf O O Hf Hf Hf Hf Hf Hf Hf Hf Hf Hf O O O O O Hf O O O Hf O O Hf O O O O O O O O O O O O O Hf O O Hf O O O O O Hf O O O O O Pr Pr O O O Pr Pr Pr O O O O O O Pr Zr O O Zr O O", "tags": "000001100110010111111111100010001000000110111110011101001001010011111110221112121112121112222121111112212212211121221112221222122211222211122112111111111111111111111", "positions_angstrom": [[9.438, 1.567, 7.206], [3.667, 6.087, 7.366], [10.252, 8.343, 5.586], [7.912, 2.169, 7.359], [0.241, 3.894, 8.488], [2.128, 5.232, 11.657], [6.829, 0.46, 13.845], [0.986, 3.529, 7.114], [6.335, 0.138, 7.121], [6.854, 5.727, 11.262], [5.082, 8.938, 16.389], [3.45, 8.221, 8.889], [4.907, 9.695, 5.229], [1.588, 2.219, 10.186], [9.073, 8.654, 8.085], [2.459, 1.02, 12.378], [0.924, 4.357, 14.158], [6.631, 0.672, 11.226], [1.032, 5.397, 10.477], [4.603, 6.569, 13.536], [7.306, 6.488, 14.357], [6.347, 6.989, 10.454], [7.69, 0.584, 12.481], [1.495, 5.589, 13.14], [10.211, 4.908, 9.646], [6.342, 1.71, 7.476], [2.511, 9.424, 8.299], [1.383, 8.343, 5.789], [3.269, 6.316, 11.337], [2.467, 2.821, 7.236], [5.47, 8.047, 7.169], [5.261, 2.635, 6.66], [8.659, 1.884, 12.319], [9.355, 0.16, 6.426], [1.267, 4.969, 6.44], [10.402, 2.577, 6.35], [9.43, 6.233, 8.826], [3.481, 10.419, 5.641], [10.253, 1.352, 8.6], [1.8, 10.253, 9.442], [5.455, 6.457, 9.217], [2.72, 5.62, 6.119], [2.439, 10.001, 13.016], [9.36, 4.074, 10.805], [6.084, 2.06, 9.075], [5.411, 7.911, 11.407], [2.769, 2.193, 11.268], [7.583, 8.795, 5.841], [6.082, 9.27, 6.306], [5.794, 1.987, 10.677], [4.108, 7.402, 12.226], [9.081, 7.74, 9.405], [2.229, 6.995, 5.355], [8.658, 9.727, 12.438], [9.071, 9.065, 6.497], [2.196, 9.582, 5.07], [0.2, 3.358, 13.065], [1.453, 8.596, 7.395], [3.56, 4.339, 5.453], [7.58, 7.882, 9.959], [3.37, 10.364, 7.281], [10.05, 8.294, 10.646], [4.518, 7.212, 8.178], [3.714, 2.834, 6.14], [0.84, 9.41, 12.899], [2.179, 3.849, 15.041], [10.114, 9.52, 11.749], [9.224, 3.399, 12.333], [4.174, 1.693, 10.689], [0.738, 0.93, 9.752], [5.939, 3.098, 11.872], [3.457, 1.497, 5.21], [0.113, 9.888, 21.903], [3.618, 2.114, 22.111], [5.407, 8.744, 20.202], [7.063, 0.955, 18.136], [5.319, 0.8, 19.87], [7.116, 0.642, 23.492], [5.329, 3.45, 20.206], [7.112, 9.888, 21.905], [3.437, 6.56, 18.635], [5.628, 6.02, 19.664], [1.965, 6.569, 16.455], [5.364, 7.049, 23.923], [7.054, 4.631, 19.813], [3.616, 0.64, 23.49], [8.809, 2.124, 18.34], [7.078, 10.116, 19.755], [1.867, 7.81, 18.111], [1.864, 8.479, 22.387], [8.865, 3.232, 22.407], [8.863, 4.606, 23.876], [1.866, 1.792, 23.927], [9.045, 7.646, 18.569], [5.365, 8.479, 22.387], [0.213, 10.347, 19.907], [0.048, 0.12, 16.527], [5.336, 2.08, 18.207], [5.264, 7.704, 18.339], [3.828, 4.862, 19.683], [3.466, 10.36, 19.896], [7.114, 5.899, 23.502], [3.614, 5.899, 23.501], [7.118, 3.545, 18.072], [8.864, 7.048, 23.922], [5.363, 9.853, 23.854], [10.394, 0.393, 10.985], [1.862, 4.606, 23.876], [5.366, 3.231, 22.408], [8.932, 7.004, 16.638], [4.038, 3.854, 17.927], [3.431, 1.133, 18.186], [0.114, 5.898, 23.5], [0.405, 6.627, 18.941], [3.613, 4.639, 21.922], [0.116, 0.642, 23.49], [1.817, 8.797, 20.163], [8.826, 0.759, 19.931], [3.552, 9.076, 18.278], [0.114, 4.64, 21.921], [5.364, 4.607, 23.876], [7.115, 4.641, 21.921], [1.86, 0.895, 20.362], [0.115, 2.117, 22.112], [8.868, 9.851, 23.855], [1.863, 7.048, 23.921], [9.515, 9.328, 15.386], [3.615, 7.362, 22.106], [0.114, 7.362, 22.104], [8.865, 8.478, 22.388], [10.093, 3.862, 18.018], [0.255, 1.219, 18.354], [1.867, 3.231, 22.407], [8.866, 1.791, 23.929], [7.114, 7.362, 22.104], [7.117, 2.117, 22.113], [1.869, 4.143, 19.876], [8.842, 3.47, 20.273], [10.417, 4.828, 19.724], [5.368, 1.791, 23.93], [1.866, 9.854, 23.856], [7.208, 8.632, 18.235], [8.544, 5.935, 19.491], [3.61, 9.887, 21.902], [4.983, 1.897, 14.016], [7.184, 8.61, 15.453], [1.72, 9.092, 16.425], [10.305, 5.098, 15.061], [3.196, 8.736, 12.35], [1.785, 2.906, 17.385], [8.104, 4.938, 15.983], [4.043, 5.58, 15.801], [8.247, 4.225, 13.322], [4.923, 1.451, 16.237], [1.697, 1.115, 16.024], [5.927, 6.404, 16.916], [5.607, 4.062, 14.666], [9.176, 1.606, 16.443], [0.373, 7.457, 15.041], [3.494, 10.298, 16.456], [8.856, 8.742, 20.298], [2.815, 3.728, 11.822], [6.446, 5.14, 13.102], [10.452, 9.15, 18.175], [3.292, 10.268, 14.361]]}, "structure_after_r2SCAN": {"cell_angstrom": [10.5, 10.5, 29.0], "elements": "Si O O O O Si O Si O O O O O O O O Si O O O O Si Si O Si Si Si Si O O O O O O O O O Si O O O Si Si O O O Si O Si Si Si Si O O Si O O O O O O O Si Si O O Si Si O Si O O O O O O O Hf O O O O O O Hf Hf Hf Hf Hf Hf Hf O O Hf Hf Hf Hf Hf Hf Hf Hf Hf Hf O O O O O Hf O O O Hf O O Hf O O O O O O O O O O O O O Hf O O Hf O O O O O Hf O O O O O Pr Pr O O O Pr Pr Pr O O O O O O Pr Zr O O Zr O O", "tags": "000001100110010111111111100010001000000110111110011101001001010011111110221112121112121112222121111112212212211121221112221222122211222211122112111111111111111111111", "positions_angstrom": [[9.438, 1.567, 7.206], [3.667, 6.087, 7.366], [10.252, 8.343, 5.586], [7.912, 2.169, 7.359], [0.241, 3.894, 8.488], [2.082, 5.213, 11.61], [6.705, 0.375, 13.735], [0.986, 3.529, 7.114], [6.335, 0.138, 7.121], [6.85, 5.712, 11.203], [4.728, 8.927, 16.232], [3.45, 8.221, 8.889], [4.907, 9.695, 5.229], [1.568, 2.24, 10.113], [9.073, 8.654, 8.085], [2.322, 0.987, 12.267], [0.785, 4.339, 14.037], [6.553, 0.624, 11.14], [0.957, 5.371, 10.475], [4.474, 6.59, 13.462], [7.183, 6.366, 14.177], [6.335, 6.985, 10.43], [7.601, 0.514, 12.4], [1.434, 5.583, 13.084], [10.153, 4.886, 9.628], [6.342, 1.71, 7.476], [2.511, 9.424, 8.299], [1.383, 8.343, 5.789], [3.229, 6.274, 11.239], [2.467, 2.821, 7.236], [5.47, 8.047, 7.169], [5.261, 2.635, 6.66], [8.584, 1.802, 12.235], [9.355, 0.16, 6.426], [1.267, 4.969, 6.44], [10.402, 2.577, 6.35], [9.43, 6.233, 8.826], [3.481, 10.419, 5.641], [10.253, 1.352, 8.6], [1.803, 10.251, 9.443], [5.456, 6.438, 9.192], [2.72, 5.62, 6.119], [2.332, 9.964, 12.889], [9.261, 4.03, 10.734], [6.031, 2.067, 9.043], [5.362, 7.9, 11.356], [2.712, 2.188, 11.223], [7.583, 8.795, 5.841], [6.082, 9.27, 6.306], [5.741, 1.955, 10.629], [4.026, 7.395, 12.126], [9.06, 7.726, 9.388], [2.229, 6.995, 5.355], [8.565, 9.673, 12.301], [9.071, 9.065, 6.497], [2.196, 9.582, 5.07], [0.107, 3.328, 12.936], [1.453, 8.596, 7.395], [3.56, 4.339, 5.453], [7.562, 7.89, 9.939], [3.37, 10.364, 7.281], [10.042, 8.258, 10.614], [4.518, 7.212, 8.178], [3.714, 2.834, 6.14], [0.738, 9.364, 12.858], [1.997, 3.792, 14.942], [10.044, 9.503, 11.682], [9.111, 3.331, 12.249], [4.125, 1.66, 10.693], [0.735, 0.923, 9.74], [5.898, 3.085, 11.785], [3.457, 1.497, 5.21], [-0.263, 9.884, 21.62], [3.241, 2.11, 21.828], [5.06, 8.738, 19.919], [6.721, 0.976, 17.9], [4.959, 0.788, 19.616], [6.74, 0.638, 23.209], [4.969, 3.446, 19.916], [6.736, 9.884, 21.622], [3.096, 6.576, 18.379], [5.275, 6.009, 19.381], [1.683, 6.564, 16.198], [4.988, 7.045, 23.64], [6.7, 4.642, 19.535], [3.239, 0.636, 23.207], [8.462, 2.114, 18.091], [6.729, 10.111, 19.48], [1.513, 7.799, 17.824], [1.488, 8.475, 22.104], [8.489, 3.228, 22.124], [8.487, 4.602, 23.594], [1.49, 1.788, 23.644], [8.712, 7.632, 18.32], [4.989, 8.475, 22.104], [-0.156, 10.329, 19.63], [-0.316, 0.125, 16.234], [4.991, 2.09, 17.988], [4.897, 7.733, 18.07], [3.474, 4.873, 19.403], [3.077, 10.388, 19.642], [6.738, 5.895, 23.219], [3.238, 5.895, 23.218], [6.787, 3.563, 17.79], [8.488, 7.044, 23.64], [4.987, 9.849, 23.571], [10.371, 0.38, 10.952], [1.486, 4.602, 23.593], [4.99, 3.227, 22.125], [8.674, 6.942, 16.419], [3.684, 3.883, 17.639], [3.053, 1.184, 17.965], [-0.262, 5.894, 23.217], [0.071, 6.62, 18.695], [3.236, 4.635, 21.639], [-0.261, 0.638, 23.208], [1.441, 8.801, 19.909], [8.472, 0.754, 19.68], [3.14, 9.102, 18.045], [-0.263, 4.636, 21.638], [4.988, 4.603, 23.593], [6.739, 4.637, 21.638], [1.466, 0.905, 20.109], [-0.261, 2.113, 21.829], [8.491, 9.847, 23.572], [1.487, 7.044, 23.638], [9.135, 9.301, 15.169], [3.239, 7.358, 21.823], [-0.263, 7.358, 21.821], [8.489, 8.474, 22.105], [9.741, 3.88, 17.731], [-0.111, 1.2, 18.073], [1.49, 3.227, 22.124], [8.489, 1.787, 23.646], [6.738, 7.358, 21.822], [6.74, 2.113, 21.83], [1.513, 4.135, 19.577], [8.483, 3.457, 19.985], [10.065, 4.826, 19.449], [4.991, 1.787, 23.647], [1.49, 9.85, 23.573], [6.89, 8.629, 17.956], [8.203, 5.934, 19.253], [3.234, 9.883, 21.62], [4.883, 1.791, 13.88], [6.861, 8.386, 15.323], [1.361, 9.075, 16.124], [10.13, 5.056, 14.89], [3.085, 8.716, 12.191], [1.447, 2.88, 17.159], [7.962, 4.781, 15.804], [3.783, 5.51, 15.6], [8.106, 4.098, 13.259], [4.609, 1.423, 16.07], [1.361, 1.077, 15.736], [5.647, 6.45, 16.664], [5.398, 3.992, 14.522], [8.846, 1.682, 16.167], [0.032, 7.436, 14.82], [3.15, 10.303, 16.263], [8.497, 8.744, 20.027], [2.77, 3.713, 11.802], [6.306, 5.029, 12.978], [10.109, 9.132, 17.897], [3.221, 10.256, 14.19]]}, "notes_on_the_results": {"known_limit": "Where our DFT code holds a lanthanide's 4f shell in the core, it uses pslibrary's PAW files with an added f projector. That projector was set by agreement with VASP, so a repeat in VASP isn't wholly independent. "}, "run_times": ["melt and quench of 2 cells with the learned potential PET-MAD, 64 runs (165 atoms): 2,134 to 5,197 s each on 4 vCPUs (AMD EPYC, Intel Xeon).", "r²SCAN relaxation in our DFT code, 128 runs (165 atoms): 143 to 984 s each on 16 vCPUs (AMD EPYC, Intel Xeon).", "HSE06 single point in our DFT code, 4 runs (165 atoms): 661 to 1,002 s each on 16 vCPUs (AMD EPYC, Intel Xeon)."]}